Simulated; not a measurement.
{"formula": "Ba3SrPo4", "space_group": "Cmmm", "property": "spin–orbit splittings at the band edges", "method": {"name": "r²SCAN with spin–orbit coupling", "program": "dft", "known_error": "In our tests on 11 semiconductors with no atom heavier than tellurium, r²SCAN's split-off energies were typically 5% under the measured ones (in Carrier and Wei, arXiv:cond-mat/0403409), while its gaps are usually too narrow, and its spin splittings have had only one test against measurement (Sakano et al., arXiv:1205.3005)."}, "notes": ["The bands, and so the gap, were made self-consistent with spin–orbit coupling, with no atom moved.", "The crystal has an inversion, which with time reversal keeps every level twofold, so no band's spins are split.", "Coordinates of k are in the reciprocal axes of the conventional cell.", "The remaining notes are on the crystal's structure and ground state.", "Nearly all the compounds of Po from which the hull is built are copies of like elements' compounds, so a missing competing phase is likelier than usual.", "Without spin–orbit coupling, the gap in r²SCAN+rVV10 of a compound of Pb, Bi or Po can be far wider than the real one, as it is in PbTe and Bi₂Te₃.", "With spin–orbit coupling a gap in r²SCAN+rVV10 is usually too narrow, so it needn't be nearer the real one than the gap without."], "structure": {"cell": {"a": 9.995, "b": 14.135, "c": 4.997}, "sites": [["Ba", "2a", 0, 0, 0], ["Ba", "4f", 0.25, 0.25, 0.5], ["Sr", "2b", 0.5, 0, 0], ["Po", "4h", 0.2582, 0, 0.5], ["Po", "4i", 0, 0.2541, 0]], "relaxed_in": "r²SCAN+rVV10", "starting_structure": "a guess, made by putting other elements into another crystal's structure, with its cell estimated from like compounds, by learned potentials and a fit to DFT's volumes"}, "values": {"r²SCAN_gap_without_the_coupling_eV": 1.8, "r²SCAN_gap_with_the_coupling_eV": 1.07, "valence_top_at": "Γ", "conduction_bottom_at": "zone-boundary point k = (0, 1, 0.5)", "valence_spin_splitting_meV": 0, "valence_spin_splitting_coefficient_α_eV_Å": 0, "conduction_spin_splitting_meV": 0, "conduction_spin_splitting_coefficient_α_eV_Å": 0}, "ground_state": {"method": "r²SCAN+rVV10", "program": "dft", "energy_above_hull_meV_per_atom": 8, "magnetic_order": "none"}, "notes_on_the_results": {"notes": ["Without the coupling, the valence edge at Γ has three levels within 5.2 meV. With it, the second pair of levels there lies 5.5 meV lower than the first, and the third 606 meV lower. The closest fit to one threefold level has a split-off energy of 603 meV. That doesn't count as a value, since without the coupling another level lies 521 meV lower, and the coupling here may be strong enough to mingle the two.", "Without the coupling, the conduction edge isn't a threefold level that lies clear of the other bands, so it gets no split-off energy."]}, "run_times": {"this_property": ["r²SCAN single point, 2 runs (8 atoms): 11 s (32 k-points) and 22 s (120 k-points) on 4 vCPUs (Intel Xeon).", "r²SCAN single point with band energies, 2 runs (8 atoms, 32 k-points): 21 s (bands at 18 k-points) and 32 s (bands at 45 k-points) on 4 vCPUs (Intel Xeon).", "r²SCAN+SOC single point with band energies (8 atoms, 32 k-points, with a search for the band edges over many further k-points): 7.2 min on 16 vCPUs (Intel Xeon).", "Together these used 2.0 vCPU-hours."]}}